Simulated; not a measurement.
{"material": "Cd(0001) on Pt₂Si(100) (ThH₂ structure)", "family": "metal films on silicides and a germanide", "design": {"metal": "Cd(0001)", "substrate": "Pt2Si(100)"}, "interface": "Cd(0001) on Pt₂Si(100) (ThH₂ structure)", "metal_structure": "hcp", "model": "A clean film on a clean face, at 0 K. It is strained to a common cell with at least six of its atoms to a layer, and never to a smaller one or a multiple of that, even where the two lattices match, so it usually meets the face at many different sites. The work of adhesion is the work to part them, or twice the metal's surface energy if that is less. The contact angle follows from it by the Young–Dupré equation.", "method": "r²SCAN+rVV10 with PAW at 450 eV, in the DFT code. The learned potential PET-MAD searched for the face's reconstruction and the film's placing, and DFT relaxed the lowest that it found, with the ceramic's lower half held and the film's outer layers rigid. There is no dipole correction. Each material's crystal and surface energy, and an insulator's band edges, were calculated once beforehand, and aren't among this design's timed runs.", "check_against_measurements": {"summary": "No measurement of wetting was found for these crystals, so the values are unchecked. On insulating oxides and halides, the same method's changes were 0.73 J/m² off, against 0.84 for predicting none.", "properties": {}}, "work_of_adhesion_J_per_m2": 0.92, "work_to_part_J_per_m2": 1.87, "work_to_part_before_sides_relax_J_per_m2": 2.31, "work_to_part_by_PET_MAD_J_per_m2": 1.6, "given_back_as_sides_relax_J_per_m2": {"film": 0.27, "ceramic": 0.17}, "contact_angle_degrees": 0, "metal_surface_energy_J_per_m2": 0.46, "ceramic_surface_energy_mean_of_both_faces_J_per_m2": 2.01, "first_layer_above_highest_ceramic_atom_angstrom": 2.27, "first_layer_to_nearest_ceramic_atom": {"Cd–Pt": {"least_angstrom": 2.72, "mean_angstrom": 2.84, "film_atoms": 12, "film_atoms_near_the_least": 11, "near_means_within_angstrom": 0.35}, "Cd–Si": {"least_angstrom": 2.84, "mean_angstrom": 3.29, "film_atoms": 12, "film_atoms_near_the_least": 5, "near_means_within_angstrom": 0.35}}, "in_the_top_angstrom_of_a_cell_of_the_bare_face": "1 Si and 2 Pt", "area_angstrom2": 93.4, "film_principal_strains": [0.0202, -0.0008], "angle_as_laid_between_film_shortest_in_plane_bond_and_face_shortest_repeat_degrees": 29.5, "k_mesh": [4, 2, 1], "crystals": ["Pt₂Si is indexed in I4/mmm, with a = 3.935 Å, c = 5.933 Å, as DFT relaxed it. It started from the Crystallography Open Database's entry 1539010, which PET-MAD relaxed first."], "structure_relaxed_by_PET_MAD": {"cell_angstrom": [[0.0, 5.933, 0.0], [-15.738, 0.0, 0.0], [0.0, 0.0, 29.779]], "elements": ["Pt", "Pt", "Pt", "Pt", "Pt", "Pt", "Pt", "Pt", "Si", "Si", "Si", "Si", "Pt", "Pt", "Pt", "Pt", "Pt", "Pt", "Pt", "Pt", "Si", "Si", "Si", "Si", "Pt", "Pt", "Pt", "Pt", "Pt", "Pt", "Pt", "Pt", "Si", "Si", "Si", "Si", "Pt", "Pt", "Pt", "Pt", "Pt", "Pt", "Pt", "Pt", "Si", "Si", "Si", "Si", "Pt", "Pt", "Pt", "Pt", "Pt", "Pt", "Pt", "Pt", "Si", "Si", "Si", "Si", "Cd", "Cd", "Cd", "Cd", "Cd", "Cd", "Cd", "Cd", "Cd", "Cd", "Cd", "Cd", "Cd", "Cd", "Cd", "Cd", "Cd", "Cd", "Cd", "Cd", "Cd", "Cd", "Cd", "Cd", "Cd", "Cd", "Cd", "Cd", "Cd", "Cd", "Cd", "Cd", "Cd", "Cd", "Cd", "Cd", "Cd", "Cd", "Cd", "Cd", "Cd", "Cd", "Cd", "Cd", "Cd", "Cd", "Cd", "Cd"], "positions_angstrom": [[-9.839, 4.548, 5.615], [-5.905, 4.548, 5.615], [-1.97, 4.548, 5.615], [-13.774, 4.548, 5.615], [-9.839, 1.379, 5.616], [-5.905, 1.379, 5.616], [-1.97, 1.379, 5.616], [-13.774, 1.379, 5.616], [-11.807, 5.931, 5.5], [-7.872, 5.931, 5.5], [-3.938, 5.931, 5.5], [-0.003, 5.931, 5.5], [-11.805, 1.495, 7.544], [-7.871, 1.495, 7.544], [-3.936, 1.495, 7.544], [-0.002, 1.495, 7.544], [-11.805, 4.436, 7.544], [-7.871, 4.436, 7.544], [-3.936, 4.436, 7.544], [-0.002, 4.436, 7.544], [-9.838, 2.966, 7.466], [-5.904, 2.966, 7.466], [-1.969, 2.966, 7.466], [-13.773, 2.966, 7.466], [-9.836, 4.45, 9.503], [-5.902, 4.45, 9.503], [-1.967, 4.45, 9.503], [-13.771, 4.45, 9.503], [-9.836, 1.483, 9.503], [-5.902, 1.483, 9.503], [-1.967, 1.483, 9.503], [-13.771, 1.483, 9.503], [-11.804, 0.0, 9.503], [-7.869, 0.0, 9.503], [-3.935, 0.0, 9.503], [0.0, 0.0, 9.503], [-11.812, 1.503, 11.47], [-7.869, 1.501, 11.465], [-3.939, 1.515, 11.453], [0.005, 1.483, 11.504], [-11.813, 4.414, 11.469], [-7.87, 4.424, 11.465], [-3.939, 4.411, 11.452], [0.004, 4.436, 11.504], [-9.844, 2.962, 11.581], [-5.91, 2.965, 11.572], [-1.949, 2.963, 11.588], [-13.782, 2.96, 11.626], [-9.84, 4.502, 13.526], [-5.908, 4.475, 13.553], [-2.007, 4.5, 13.537], [-13.764, 4.482, 13.594], [-9.846, 1.416, 13.528], [-5.91, 1.45, 13.555], [-2.004, 1.422, 13.536], [-13.762, 1.426, 13.591], [-11.831, 5.922, 13.333], [-7.847, 5.929, 13.342], [-3.972, 5.929, 13.299], [-0.006, 5.924, 13.433], [-3.581, -0.023, 16.098], [-3.865, 2.95, 14.99], [-6.131, 1.433, 16.382], [-8.912, -0.032, 16.02], [-6.124, 4.438, 16.382], [-8.127, 2.948, 15.0], [-11.559, 1.516, 15.779], [-14.2, -0.031, 16.132], [-11.556, 4.331, 15.758], [-14.264, 2.94, 15.907], [-16.824, 1.491, 16.159], [-16.832, 4.366, 16.158], [-2.924, 1.462, 18.705], [-2.924, 4.379, 18.702], [-5.523, 2.92, 18.898], [-8.24, 1.459, 18.661], [-5.542, -0.047, 18.932], [-8.24, 4.381, 18.67], [-10.787, 2.922, 18.401], [-13.372, 1.444, 18.756], [-10.824, -0.047, 18.498], [-13.374, 4.389, 18.753], [-15.999, 2.917, 18.768], [-16.011, -0.05, 18.767], [-3.789, -0.059, 21.494], [-3.789, 2.908, 21.494], [-6.412, 1.424, 21.494], [-9.035, -0.059, 21.494], [-6.412, 4.391, 21.494], [-9.035, 2.908, 21.494], [-11.658, 1.424, 21.494], [-14.281, -0.059, 21.494], [-11.658, 4.391, 21.494], [-14.281, 2.908, 21.494], [-16.904, 1.424, 21.494], [-16.904, 4.391, 21.494], [-2.915, 1.424, 24.28], [-2.915, 4.391, 24.28], [-5.538, 2.908, 24.28], [-8.161, 1.424, 24.28], [-5.538, -0.059, 24.28], [-8.161, 4.391, 24.28], [-10.784, 2.908, 24.28], [-13.407, 1.424, 24.28], [-10.784, -0.059, 24.28], [-13.407, 4.391, 24.28], [-16.03, 2.908, 24.28], [-16.03, -0.059, 24.28]]}, "structure_relaxed_by_DFT": {"cell_angstrom": [[0.0, 5.933, 0.0], [-15.738, 0.0, 0.0], [0.0, 0.0, 29.779]], "elements": ["Pt", "Pt", "Pt", "Pt", "Pt", "Pt", "Pt", "Pt", "Si", "Si", "Si", "Si", "Pt", "Pt", "Pt", "Pt", "Pt", "Pt", "Pt", "Pt", "Si", "Si", "Si", "Si", "Pt", "Pt", "Pt", "Pt", "Pt", "Pt", "Pt", "Pt", "Si", "Si", "Si", "Si", "Pt", "Pt", "Pt", "Pt", "Pt", "Pt", "Pt", "Pt", "Si", "Si", "Si", "Si", "Pt", "Pt", "Pt", "Pt", "Pt", "Pt", "Pt", "Pt", "Si", "Si", "Si", "Si", "Cd", "Cd", "Cd", "Cd", "Cd", "Cd", "Cd", "Cd", "Cd", "Cd", "Cd", "Cd", "Cd", "Cd", "Cd", "Cd", "Cd", "Cd", "Cd", "Cd", "Cd", "Cd", "Cd", "Cd", "Cd", "Cd", "Cd", "Cd", "Cd", "Cd", "Cd", "Cd", "Cd", "Cd", "Cd", "Cd", "Cd", "Cd", "Cd", "Cd", "Cd", "Cd", "Cd", "Cd", "Cd", "Cd", "Cd", "Cd"], "positions_angstrom": [[-9.839, 4.548, 5.615], [-5.905, 4.548, 5.615], [-1.97, 4.548, 5.615], [-13.774, 4.548, 5.615], [-9.839, 1.379, 5.616], [-5.905, 1.379, 5.616], [-1.97, 1.379, 5.616], [-13.774, 1.379, 5.616], [-11.807, 5.931, 5.5], [-7.872, 5.931, 5.5], [-3.938, 5.931, 5.5], [-0.003, 5.931, 5.5], [-11.805, 1.495, 7.544], [-7.871, 1.495, 7.544], [-3.936, 1.495, 7.544], [-0.002, 1.495, 7.544], [-11.805, 4.436, 7.544], [-7.871, 4.436, 7.544], [-3.936, 4.436, 7.544], [-0.002, 4.436, 7.544], [-9.838, 2.966, 7.466], [-5.904, 2.966, 7.466], [-1.969, 2.966, 7.466], [-13.773, 2.966, 7.466], [-9.836, 4.45, 9.503], [-5.902, 4.45, 9.503], [-1.967, 4.45, 9.503], [-13.771, 4.45, 9.503], [-9.836, 1.483, 9.503], [-5.902, 1.483, 9.503], [-1.967, 1.483, 9.503], [-13.771, 1.483, 9.503], [-11.804, 0.0, 9.503], [-7.869, 0.0, 9.503], [-3.935, 0.0, 9.503], [0.0, 0.0, 9.503], [-11.815, 1.511, 11.458], [-7.882, 1.513, 11.455], [-3.94, 1.529, 11.429], [0.005, 1.491, 11.495], [-11.815, 4.41, 11.455], [-7.882, 4.417, 11.454], [-3.94, 4.404, 11.429], [0.006, 4.433, 11.494], [-9.853, 2.962, 11.565], [-5.918, 2.967, 11.531], [-1.947, 2.964, 11.557], [-13.784, 2.96, 11.595], [-9.851, 4.5, 13.504], [-5.906, 4.466, 13.505], [-2.019, 4.498, 13.492], [-13.76, 4.48, 13.562], [-9.854, 1.416, 13.505], [-5.908, 1.466, 13.502], [-2.015, 1.425, 13.49], [-13.761, 1.428, 13.559], [-11.841, 5.923, 13.295], [-7.855, 5.93, 13.307], [-3.978, 5.933, 13.237], [-0.004, 5.924, 13.41], [-3.53, -0.042, 16.042], [-3.851, 2.949, 14.943], [-6.126, 1.418, 16.25], [-8.952, -0.029, 15.973], [-6.125, 4.446, 16.258], [-8.168, 2.951, 14.997], [-11.539, 1.54, 15.761], [-14.163, -0.025, 16.052], [-11.545, 4.338, 15.745], [-14.192, 2.941, 15.883], [-16.766, 1.502, 16.04], [-16.758, 4.36, 16.034], [-2.87, 1.469, 18.537], [-2.869, 4.382, 18.541], [-5.467, 2.927, 18.708], [-8.157, 1.472, 18.482], [-5.48, -0.039, 18.727], [-8.159, 4.388, 18.485], [-10.724, 2.932, 18.433], [-13.314, 1.461, 18.56], [-10.759, -0.036, 18.43], [-13.313, 4.401, 18.559], [-15.956, 2.93, 18.575], [-15.969, -0.037, 18.557], [-3.747, -0.044, 21.214], [-3.747, 2.922, 21.214], [-6.37, 1.439, 21.214], [-8.993, -0.044, 21.214], [-6.37, 4.406, 21.214], [-8.993, 2.922, 21.214], [-11.616, 1.439, 21.214], [-14.239, -0.044, 21.214], [-11.616, 4.406, 21.214], [-14.239, 2.922, 21.214], [-16.862, 1.439, 21.214], [-16.862, 4.406, 21.214], [-2.872, 1.439, 23.999], [-2.872, 4.406, 23.999], [-5.495, 2.922, 23.999], [-8.118, 1.439, 23.999], [-5.495, -0.044, 23.999], [-8.118, 4.406, 23.999], [-10.741, 2.922, 23.999], [-13.364, 1.439, 23.999], [-10.741, -0.044, 23.999], [-13.364, 4.406, 23.999], [-15.988, 2.922, 23.999], [-15.988, -0.044, 23.999]]}, "work_of_adhesion_is_capped": "The calculated work to part is larger than the metal's own work of cohesion, so the work of adhesion is the latter. The work to part is the interface's, and a margin of under about 0.1 J/m² doesn't settle which would break first.", "run_times": ["search of a film's placings with PET-MAD (108 atoms): 110 s on 16 vCPUs (AMD EPYC).", "r²SCAN+rVV10 relaxation of a slab, 5 runs (48 to 108 atoms): 64 to 542 s each on 16 vCPUs (AMD EPYC)."]}